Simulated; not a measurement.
{"formula": "ZrV2O7", "space_group": "Pa-3", "property": "surface energy and band edges", "of": {"face": "(1 0 0)", "termination": "O, with V at 1.61 Å beneath it as cut"}, "method": {"name": "r²SCAN on a slab, with HSE06 for the band edges that are marked so", "program": "dft", "known_error": "In our tests on ten faces, ionisation energies were on average 0.4 eV off in HSE06 and 0.8 in r²SCAN, and up to 1.1 and 1.7 too low (MgO), and seven faces' affinities 0.3 and 0.4 eV off on average, and up to 0.9 and 1.2; the surface energy is untested."}, "notes": ["The band edges are the crystal's own, and leave out the face's states in the gap.", "The cut isn't flat, but goes round some atoms.", "The cut breaks 5.0 Zr–O (2.08 Å) bonds per nm², for the two new faces together.", "The slab is bare and stoichiometric. A learned potential (PET-OMat) chose its cut and starting positions, from which r²SCAN relaxed it, with its middle held. A reconstruction may have been missed.", "The remaining notes are on the crystal's structure and ground state.", "In our tests on thirteen oxides of pentavalent V, the gap in r²SCAN was from 13% narrower than the measured one to 30% wider, and more often wider."], "structure": {"cell": {"a": 8.914}, "sites": [["Zr", "4a", 0, 0, 0], ["V", "8c", 0.3858, 0.3858, 0.3858], ["O", "4b", 0.5, 0.5, 0.5], ["O", "24d", 0.0635, 0.7051, 0.4082]], "relaxed_in": "r²SCAN", "starting_structure": "a calculated one from the Materials Project", "slab": {"atoms": 120, "thickness_A": 26.7, "surface_cell": {"a": 8.91, "b": 8.91, "gamma": 90.0}}}, "values": {"surface_energy_J_per_m2": 0.53, "ionisation_energy_eV": 9.17, "electron_affinity_eV": 6.19, "ionisation_energy_hse06_eV": 9.94, "electron_affinity_hse06_eV": 5.89, "gap_at_face_eV": 2.54, "filled_surface_states_above_valence_top_eV": 0.44, "tensile_surface_stress_averaged_over_directions_N_per_m": 0.4, "outer_atoms_move_out_from_slab_middle_A": {"O": -0.14}}, "ground_state": {"method": "r²SCAN", "program": "dft", "energy_above_hull_meV_per_atom": 0, "magnetic_order": "none"}, "run_times": {"this_property": ["The learned potential PET-OMat, first guess at the structure, which DFT may not use (40 atoms): 12 s on 4 vCPUs (AMD EPYC).", "The learned potential PET-OMat, screening and relaxations of candidate slabs, 3 runs: from 4.7 min (at most 128 atoms, 1 face) to 13 min (at most 200 atoms, 2 faces) on 16 vCPUs (AMD EPYC), summing to 29 min.", "r²SCAN relaxation in a fixed cell, 4 runs (4 k-points, cell with vacuum): from 9.2 min (80 atoms, 12 steps) to 27 min (120 atoms, 14 steps) on 16 vCPUs (AMD EPYC), summing to 77 min.", "r²SCAN single point, 5 runs (cell with vacuum): from 51 s (80 atoms, 4 k-points) to 5.4 min (120 atoms, 6 k-points) on 16 vCPUs (AMD EPYC), summing to 14 min.", "r²SCAN single point, 2 runs (40 atoms): 20 s (3×3×3 k-mesh) and 28 s (24 k-points) on 4 vCPUs (AMD EPYC).", "r²SCAN single point with band energies, 2 runs (120 atoms, cell with vacuum): 17 min (9 k-points, bands at 16 k-points) and 20 min (6 k-points, bands at 14 k-points) on 16 vCPUs (AMD EPYC).", "r²SCAN single point with band energies (40 atoms, 3×3×3 k-mesh, bands at 1 k-point): 26 s on 4 vCPUs (AMD EPYC).", "HSE06 single point with band energies (40 atoms, 3×3×3 k-mesh, bands at 1 k-point): 2.3 min on 32 vCPUs (AMD EPYC).", "HSE06 single point (80 atoms, 4 k-points, cell with vacuum): 23 min on 32 vCPUs (AMD EPYC).", "Together these used 56 vCPU-hours.", "These runs were for 2 cuts of its faces together."]}}